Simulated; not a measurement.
{"formula": "Li2UBr6", "space_group": "C2/m", "property": "orbital make-up of the electronic states", "method": {"name": "r²SCAN+U (U = 1 eV on uranium), with Löwdin's projections of the states", "program": "dft", "known_error": "We haven't tested it with a U on an f shell, and without a U another choice of orbitals often changes a share by 10 to 60% of itself, and typically moves a centre by 0.1 eV, or by 0.3 for an early metal's d and 0.7 for a metal's p."}, "notes": ["The DFT code projects the states on free atoms' orbitals, made orthogonal by Löwdin's method, and our own script averages over energy, so counts and shares are approximate.", "A shell's centre is the mean energy of the middle 80% of its filled states, over all its element's atoms, and its marks are the means around their 10% and 90% points. Its count includes its share of the bonds, so a formally empty shell has one too.", "Energies are from the valence-band top, and states are counted down to −12 eV, or −17 for U 6d and Br 4p. A shell may have gaps between its marks, so its centre is a mean and needn't be a level. Weight in a distant band can pull a mark far out, and the centre too.", "The U lowers the filled states of the shell that it acts on and raises the empty ones, so these figures depend on its size.", "In reality the 5f states of U are much changed by spin–orbit coupling and by correlation, which are left out, so their figures are only a rough guide.", "The shares of the highest filled and the lowest empty state are means over any states that are degenerate with them. Those within 0.3 eV can differ, since a flatter band nearby can outweigh that state.", "The rest of the states lies in shells that aren't named, such as most elements' outer s, or in no orbital, as between the atoms. Most metals' empty p shells aren't projected on, so their neighbours' counts and shares take in part of that weight.", "The d shell of U is wide enough to take in part of the neighbours' states, so its weight in the filled states can be too high.", "These states are calculated without spin–orbit coupling, which would split Br 4p.", "The remaining notes are on the crystal's structure and ground state.", "The ground state's moments on uranium are the spins alone, without the orbital moments that spin–orbit coupling brings. The real moments on uranium, and their order, may be quite different, or they may vanish.", "In our tests on UO₂, CeO₂ and CeF₃, the gap in r²SCAN+U was about 1 to 3 eV too narrow (against the measured gaps in Chen and Kaltsoyannis, J. Phys. Chem. C 126, 11426, 2022; Lukens et al., Chemical Science, 2023; and Itoh et al., Journal of Luminescence, 2009).", "With spin–orbit coupling a gap in r²SCAN+U is usually too narrow, so it needn't be nearer the real one than the gap without.", "r²SCAN+U can choose the wrong magnetic order, or give one to a crystal that really has none."], "caution": "The crystal's structure or ground state is in some doubt; see the notes after the results.", "values": {"filled_shells": {"U 6d": {"electrons_per_atom": 2.2, "centre_eV": null, "lower_mark_eV": null, "upper_mark_eV": -1.8}, "U 5f": {"electrons_per_atom": 2.8, "centre_eV": -0.73, "lower_mark_eV": -1.9, "upper_mark_eV": -0.1}, "Br 4p": {"electrons_per_atom": 5.4, "centre_eV": -1.87, "lower_mark_eV": -3.1, "upper_mark_eV": -0.9}}, "shares_within_0.3_eV_of_the_valence_band_top_percent": {"U 5f": 75, "Br 4p": 24, "the rest": 1}, "shares_within_0.3_eV_of_the_conduction_band_bottom_percent": {"U 5f": 85, "Br 4p": 13, "the rest": 2}, "shares_of_the_highest_filled_state_percent": {"U 5f": 64, "Br 4p": 36, "the rest": 1}, "shares_of_the_lowest_empty_state_percent": {"U 5f": 89, "Br 4p": 8, "the rest": 3}, "other_spins_edge_below_the_valence_band_top_eV": 0.54, "other_spins_edge_above_the_conduction_band_bottom_eV": 1.01, "top_and_bottom_have_opposite_spins": false}, "structure": {"cell": {"a": 7.007, "b": 11.881, "c": 6.995, "beta": 110.96}, "sites": [["Li", "4g", 0, 0.1566, 0], ["U", "2c", 0, 0, 0.5], ["Br", "4i", 0.24, 0, 0.2535], ["Br", "8j", 0.2315, 0.1655, 0.7641]], "relaxed_in": "r²SCAN+U (U = 1 eV on uranium)", "starting_structure": "a calculated one from the Open Quantum Materials Database"}, "ground_state": {"method": "r²SCAN+U", "program": "dft", "energy_above_hull_meV_per_atom": 22, "magnetic_order": "ferromagnetic", "kind_of_order_is_decided_in_this_method": false}, "notes_on_the_results": {"notes": ["Part of U 6d lies far down, among the s bands, which pull its lower mark down to −14.1 eV, and can pull its centre too, which comes out at −4.20 eV, so neither is given as a value.", "The remaining notes are on the crystal's structure and ground state.", "The crystal lies 22 meV per atom above another structure of this formula, one from the Materials Project in space group P-31c.", "The magnetic order is undecided, since the lowest states are too close to rank with confidence.", "The gap depends on the order: in r²SCAN+U and on the same k-points, another state, with opposed spins and no net moment, has a gap that is 0.14 eV wider.", "The electrons with a U may settle in several states, and this is the lowest that a search found in this cell."]}, "run_times": {"this_property": ["r²SCAN+U single point with density of states (9 atoms, 100 k-points, 900-point k-mesh for the density of states, spin-polarised): 53 s on 16 vCPUs (AMD EPYC)."]}}